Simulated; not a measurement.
{"material": "amorphous Ta₀.₈Zr₀.₂O₂.₄ on InAs", "family": "amorphous insulators on silicon, germanium and other cubic channels", "design": {"channel": "InAs", "host": "Ta", "guest": "Zr", "share": 0.2, "nitrogen": 0}, "what": "one periodic stack of amorphous Ta₀.₈Zr₀.₂O₂.₄ and InAs(001), with two interfaces", "formula": "In48Ta36Zr9As40O120", "method": "A stack is periodic, with two abrupt interfaces on InAs(001), and has no native oxide, interlayer, hydrogen or fixed charge. Both of the channel's faces end in In. The insulator has just enough extra anions to take the electrons of the faces' cut bonds. The insulator was melted and quenched between the faces by the learned potential PET-MAD, with every mass set to 25 u, under restraints that keep the channel whole, its back bonds free of anions, the anions apart and the film unpolarised. Then r²SCAN relaxed it for up to about eight steps at one k-point, with the channel's inner planes held, and lined up the two sides by the potentials at their atoms. The insulator's edges are medians over 6 cells of the glass alone, which PET-MAD quenched and r²SCAN relaxed. They are from PBE0 with 1/ε∞ of exact exchange, in one snapshot of PET-MAD's zero-point and 300 K vibrations. The channel's edges are HSE06's at r²SCAN's lattice, with the valence edge raised as spin–orbit coupling raises r²SCAN's. The code is our DFT code, but for the channel's lattice and spin–orbit shift and the glass's ε∞, which are VASP's.", "check_against_measurements": {"summary": "This method failed its check, against internal photoemission from one group on 12 channels and photoemission from seven groups on silicon. Between channels, a change in the insulator's conduction edge over the channel's valence edge was 0.68 eV off (root mean square), where 0.5 was allowed and predicting no change gives 0.70. A change of insulator was 0.69 eV off for electrons, against 0.64, and 0.87 for holes, against 0.92. Without silica, both were about twice as far off as predicting no change. Against internal photoemission, the conduction edges of insulators other than silica lay 0.5 eV too low on silicon, on average, and 0.5 eV too high on germanium. Barriers for holes were 0.7 eV too high on average, and Al₂O₃'s and HfO₂'s on silicon 0.9 to 2.3 eV too high. Nine of the alloy channels weren't compared, SiGe among them. The channel's gap, which the barrier for electrons subtracts, is unchecked, as are the density, the permittivity and the bonds.", "properties": {}}, "caveats": ["The potential feels no long-range field, and it sets where the ions near the interface end up, and so the interface's dipole. Melting eight pairs again in r²SCAN moved their mean barriers by up to 0.7 eV, and the standard errors leave that out.", "A stack has a gap if r²SCAN gives it over 0.3 eV at its one k-point. The others are averaged in, and the mean is unsound if they are the majority.", "By our own rule, a cell is partly crystallised if its cations' strongest Bragg peak is over half a perfect crystal's. Glassy ones have 0.15 to 0.4 of it, and some lie between.", "The hybrid's gaps of these glasses can miss those of real films by about 2 eV either way. Silica's is 9.9 eV against a measured 8.9 (Afanas'ev and Stesmans, 2000)."], "this_stack": {"electron_barrier_ev": 2.873, "hole_barrier_ev": 2.453, "r2scan_gap_at_one_k_point_ev": 1.264}, "mean_of_all_stacks": {"electron_barrier_ev": 2.699, "hole_barrier_ev": 2.628, "percent_with_a_gap": 100.0}, "partly_crystallised": false, "strongest_bragg_peak_of_the_cations": 0.176, "mean_atom_of_the_channel_faces": {"bonds_to_insulator_anions": 2.438, "bonds_to_insulator_cations": 0.125, "bonds_along_the_face": 0.0, "share_with_under_four_bonds": 0.0}, "largest_force_left_ev_angstrom": 0.09, "quench_ps": 13.8, "structure_from_learned_potential": {"lattice_angstrom": [[12.219, 0.0, 0.0], [0.0, 12.219, 0.0], [0.0, 0.0, 34.786]], "sites_fractional": [["In", 0.9961, 0.014, 0.4318], ["In", 0.2312, 0.2509, 0.4227], ["In", 0.9603, 0.4752, 0.4428], ["In", 0.2287, 0.7385, 0.45], ["In", 0.5352, 0.0506, 0.4344], ["In", 0.7552, 0.2734, 0.4457], ["In", 0.482, 0.4624, 0.4347], ["In", 0.7456, 0.7742, 0.4468], ["As", 0.108, 0.3955, 0.3913], ["As", 0.3771, 0.1264, 0.3911], ["As", 0.1263, 0.8709, 0.399], ["As", 0.3703, 0.6275, 0.4021], ["As", 0.6312, 0.3735, 0.3925], ["As", 0.8622, 0.1397, 0.3946], ["As", 0.6291, 0.8878, 0.3957], ["As", 0.8651, 0.6337, 0.3996], ["In", 0.9971, 0.2525, 0.3505], ["In", 0.2484, 0.9938, 0.3514], ["In", 0.9974, 0.7458, 0.3533], ["In", 0.2543, 0.5079, 0.3518], ["In", 0.5025, 0.2523, 0.3489], ["In", 0.7525, 0.0029, 0.35], ["In", 0.499, 0.7528, 0.3542], ["In", 0.7552, 0.5079, 0.3514], ["As", 0.125, 0.125, 0.3073], ["As", 0.375, 0.375, 0.3073], ["As", 0.125, 0.625, 0.3073], ["As", 0.375, 0.875, 0.3073], ["As", 0.625, 0.125, 0.3073], ["As", 0.875, 0.375, 0.3073], ["As", 0.625, 0.625, 0.3073], ["As", 0.875, 0.875, 0.3073], ["In", 0.0, 0.0, 0.2634], ["In", 0.25, 0.25, 0.2634], ["In", 0.0, 0.5, 0.2634], ["In", 0.25, 0.75, 0.2634], ["In", 0.5, 0.0, 0.2634], ["In", 0.75, 0.25, 0.2634], ["In", 0.5, 0.5, 0.2634], ["In", 0.75, 0.75, 0.2634], ["As", 0.125, 0.375, 0.2195], ["As", 0.375, 0.125, 0.2195], ["As", 0.125, 0.875, 0.2195], ["As", 0.375, 0.625, 0.2195], ["As", 0.625, 0.375, 0.2195], ["As", 0.875, 0.125, 0.2195], ["As", 0.625, 0.875, 0.2195], ["As", 0.875, 0.625, 0.2195], ["In", 0.0, 0.25, 0.1756], ["In", 0.25, 0.0, 0.1756], ["In", 0.0, 0.75, 0.1756], ["In", 0.25, 0.5, 0.1756], ["In", 0.5, 0.25, 0.1756], ["In", 0.75, 0.0, 0.1756], ["In", 0.5, 0.75, 0.1756], ["In", 0.75, 0.5, 0.1756], ["As", 0.125, 0.125, 0.1317], ["As", 0.375, 0.375, 0.1317], ["As", 0.125, 0.625, 0.1317], ["As", 0.375, 0.875, 0.1317], ["As", 0.625, 0.125, 0.1317], ["As", 0.875, 0.375, 0.1317], ["As", 0.625, 0.625, 0.1317], ["As", 0.875, 0.875, 0.1317], ["In", 0.0033, 0.9953, 0.0853], ["In", 0.2476, 0.2476, 0.09], ["In", 0.998, 0.503, 0.0852], ["In", 0.2525, 0.7492, 0.0891], ["In", 0.5111, 0.9868, 0.0883], ["In", 0.7576, 0.2425, 0.0892], ["In", 0.5093, 0.4949, 0.09], ["In", 0.7623, 0.7423, 0.0861], ["As", 0.1204, 0.3601, 0.044], ["As", 0.3829, 0.1263, 0.0491], ["As", 0.1403, 0.8725, 0.042], ["As", 0.3846, 0.6232, 0.0493], ["As", 0.6508, 0.3852, 0.0485], ["As", 0.8681, 0.1174, 0.041], ["As", 0.6331, 0.8627, 0.0423], ["As", 0.8751, 0.6182, 0.0362], ["In", 0.9759, 0.2614, 0.9986], ["In", 0.2748, 0.0053, 0.0021], ["In", 0.0096, 0.7503, 0.9974], ["In", 0.2754, 0.4743, 0.0122], ["In", 0.5108, 0.2634, 0.0137], ["In", 0.7176, 0.0178, 0.9959], ["In", 0.5255, 0.7058, 0.0006], ["In", 0.7524, 0.471, 0.9848], ["O", 0.5956, 0.3645, 0.7302], ["O", 0.5839, 0.5588, 0.9759], ["O", 0.3368, 0.9202, 0.678], ["O", 0.7516, 0.0106, 0.6673], ["O", 0.7135, 0.9384, 0.5223], ["O", 0.7064, 0.0387, 0.8593], ["O", 0.8521, 0.0795, 0.5531], ["O", 0.9497, 0.8666, 0.7595], ["O", 0.7925, 0.7129, 0.6185], ["O", 0.0621, 0.7038, 0.9433], ["O", 0.3764, 0.2876, 0.76], ["Ta", 0.7754, 0.8635, 0.6432], ["Ta", 0.4903, 0.81, 0.8449], ["O", 0.8191, 0.7986, 0.6993], ["O", 0.6054, 0.1792, 0.4663], ["O", 0.1805, 0.6934, 0.8834], ["Ta", 0.9677, 0.6842, 0.5147], ["O", 0.9772, 0.1548, 0.6218], ["O", 0.8343, 0.4277, 0.8894], ["Ta", 0.6292, 0.1161, 0.6628], ["O", 0.7224, 0.6245, 0.8574], ["O", 0.7417, 0.9206, 0.5947], ["O", 0.0887, 0.7026, 0.4832], ["O", 0.2891, 0.5609, 0.7466], ["O", 0.5811, 0.2693, 0.6501], ["Ta", 0.0137, 0.5255, 0.8008], ["O", 0.1757, 0.0223, 0.9524], ["O", 0.6173, 0.252, 0.8734], ["O", 0.8192, 0.4314, 0.7228], ["Ta", 0.2671, 0.6742, 0.7832], ["O", 0.0555, 0.3623, 0.9229], ["O", 0.1696, 0.9355, 0.7889], ["O", 0.7684, 0.1992, 0.9255], ["Zr", 0.426, 0.2322, 0.8706], ["O", 0.9493, 0.8452, 0.5314], ["O", 0.1989, 0.3182, 0.721], ["O", 0.6012, 0.7605, 0.8126], ["O", 0.463, 0.3052, 0.921], ["O", 0.608, 0.6048, 0.6992], ["Zr", 0.7753, 0.9082, 0.8862], ["O", 0.9545, 0.9168, 0.9767], ["Ta", 0.86, 0.5902, 0.6015], ["Ta", 0.0571, 0.2119, 0.4929], ["O", 0.5921, 0.7575, 0.4787], ["O", 0.9316, 0.8866, 0.6489], ["O", 0.3378, 0.576, 0.8199], ["O", 0.4662, 0.674, 0.8669], ["O", 0.6841, 0.4546, 0.6351], ["O", 0.9764, 0.0644, 0.8128], ["Ta", 0.0127, 0.0039, 0.9392], ["O", 0.0997, 0.8932, 0.9086], ["Ta", 0.0346, 0.7412, 0.89], ["O", 0.8261, 0.3192, 0.5803], ["Ta", 0.2355, 0.2103, 0.7579], ["O", 0.7344, 0.2948, 0.5099], ["O", 0.4129, 0.4537, 0.6779], ["Ta", 0.8427, 0.4096, 0.522], ["Ta", 0.2635, 0.9174, 0.9171], ["O", 0.7388, 0.6892, 0.7588], ["O", 0.1288, 0.1333, 0.4511], ["O", 0.0647, 0.1542, 0.5467], ["O", 0.6892, 0.9604, 0.9391], ["O", 0.6416, 0.8093, 0.6629], ["O", 0.511, 0.3847, 0.4901], ["O", 0.6609, 0.0727, 0.7839], ["O", 0.5167, 0.0973, 0.9083], ["O", 0.1208, 0.453, 0.8347], ["O", 0.8742, 0.2272, 0.7638], ["Ta", 0.7565, 0.3069, 0.7421], ["O", 0.1775, 0.5786, 0.9809], ["O", 0.5302, 0.4924, 0.8937], ["O", 0.7911, 0.5159, 0.5587], ["O", 0.3733, 0.9868, 0.9508], ["O", 0.2196, 0.0856, 0.7283], ["Ta", 0.62, 0.2215, 0.9286], ["Ta", 0.6863, 0.3206, 0.6095], ["O", 0.6003, 0.1158, 0.5438], ["Ta", 0.4913, 0.4638, 0.9448], ["O", 0.7951, 0.5887, 0.944], ["O", 0.7582, 0.1866, 0.6289], ["O", 0.9351, 0.3918, 0.8072], ["O", 0.2723, 0.7797, 0.7433], ["O", 0.5123, 0.1932, 0.8185], ["O", 0.4242, 0.3748, 0.8398], ["O", 0.4109, 0.8772, 0.8925], ["O", 0.4681, 0.9646, 0.4794], ["O", 0.2724, 0.7834, 0.9432], ["O", 0.1903, 0.2933, 0.4977], ["O", 0.8035, 0.4364, 0.4678], ["O", 0.9601, 0.5213, 0.505], ["O", 0.5509, 0.0747, 0.7067], ["O", 0.1059, 0.2343, 0.787], ["Ta", 0.527, 0.9394, 0.9258], ["Ta", 0.8645, 0.9589, 0.5127], ["Ta", 0.8319, 0.5809, 0.8933], ["O", 0.8266, 0.2149, 0.8421], ["O", 0.4186, 0.2322, 0.527], ["Ta", 0.3134, 0.977, 0.8131], ["O", 0.5538, 0.5002, 0.8014], ["O", 0.2967, 0.1261, 0.8056], ["O", 0.5761, 0.0438, 0.6182], ["O", 0.0272, 0.5022, 0.7484], ["O", 0.4726, 0.9636, 0.8209], ["O", 0.3799, 0.5784, 0.9462], ["Ta", 0.4801, 0.832, 0.5019], ["Zr", 0.9061, 0.2907, 0.9086], ["O", 0.6284, 0.3641, 0.9552], ["O", 0.2587, 0.9808, 0.8648], ["O", 0.6051, 0.8591, 0.8836], ["O", 0.9826, 0.5943, 0.8775], ["Ta", 0.6209, 0.9823, 0.5675], ["O", 0.9643, 0.3157, 0.5323], ["Zr", 0.5126, 0.336, 0.7864], ["O", 0.1231, 0.6534, 0.7963], ["O", 0.6, 0.1451, 0.9795], ["Ta", 0.2593, 0.9238, 0.7194], ["O", 0.0221, 0.8283, 0.8427], ["O", 0.6807, 0.2979, 0.7915], ["O", 0.9888, 0.1563, 0.9494], ["O", 0.8701, 0.7624, 0.8994], ["O", 0.8525, 0.9131, 0.4604], ["Zr", 0.9813, 0.4502, 0.6942], ["O", 0.3247, 0.4738, 0.5293], ["O", 0.5969, 0.3267, 0.567], ["O", 0.9082, 0.997, 0.8999], ["Ta", 0.6802, 0.1617, 0.8302], ["Ta", 0.571, 0.2541, 0.5162], ["O", 0.263, 0.2651, 0.8786], ["O", 0.803, 0.8446, 0.8294], ["Ta", 0.9348, 0.1918, 0.5727], ["Ta", 0.9611, 0.2352, 0.811], ["Ta", 0.3393, 0.3529, 0.5036], ["O", 0.9501, 0.0447, 0.7072], ["O", 0.7407, 0.2053, 0.7011], ["O", 0.8364, 0.6987, 0.4909], ["O", 0.8736, 0.358, 0.9669], ["O", 0.3375, 0.3731, 0.4477], ["O", 0.9704, 0.6467, 0.5707], ["O", 0.5872, 0.8457, 0.7386], ["Zr", 0.2645, 0.4579, 0.7043], ["O", 0.2254, 0.4905, 0.905], ["O", 0.9159, 0.5213, 0.6444], ["Ta", 0.0213, 0.9247, 0.8021], ["O", 0.961, 0.2942, 0.6849], ["O", 0.3754, 0.9693, 0.7578], ["O", 0.9582, 0.0739, 0.4887], ["Ta", 0.1505, 0.3716, 0.8805], ["O", 0.518, 0.8304, 0.962], ["Ta", 0.4673, 0.5295, 0.8434], ["Ta", 0.6704, 0.741, 0.7127], ["Ta", 0.9615, 0.8958, 0.7033], ["O", 0.8937, 0.624, 0.808], ["O", 0.5135, 0.8773, 0.5545], ["Zr", 0.5699, 0.4509, 0.6824], ["Zr", 0.8887, 0.1578, 0.6708], ["Ta", 0.7586, 0.7098, 0.812], ["O", 0.1317, 0.4951, 0.6766], ["O", 0.3454, 0.7979, 0.8157], ["O", 0.968, 0.297, 0.4603], ["O", 0.4089, 0.3879, 0.988], ["O", 0.0236, 0.2629, 0.8628], ["O", 0.3457, 0.7682, 0.4922], ["Ta", 0.2304, 0.6269, 0.9335], ["O", 0.1096, 0.8775, 0.7021], ["Zr", 0.5426, 0.9914, 0.7577]]}, "structure_after_r2scan": {"lattice_angstrom": [[12.219, 0.0, 0.0], [0.0, 12.219, 0.0], [0.0, 0.0, 34.786]], "sites_fractional": [["In", 0.9945, 0.0051, 0.4303], ["In", 0.2288, 0.2497, 0.4247], ["In", 0.9663, 0.4672, 0.4432], ["In", 0.2209, 0.7281, 0.452], ["In", 0.5308, 0.0409, 0.4327], ["In", 0.7447, 0.2663, 0.443], ["In", 0.4792, 0.4621, 0.435], ["In", 0.7451, 0.7654, 0.4469], ["As", 0.1116, 0.3945, 0.3904], ["As", 0.3735, 0.1256, 0.3918], ["As", 0.1263, 0.8627, 0.3991], ["As", 0.3688, 0.6279, 0.4025], ["As", 0.6263, 0.3737, 0.3916], ["As", 0.863, 0.1381, 0.395], ["As", 0.6315, 0.8829, 0.3953], ["As", 0.8669, 0.6274, 0.4004], ["In", 0.9976, 0.2521, 0.3508], ["In", 0.2463, 0.9919, 0.3521], ["In", 0.9949, 0.7428, 0.3535], ["In", 0.256, 0.508, 0.3516], ["In", 0.4992, 0.2496, 0.3492], ["In", 0.7527, 0.0033, 0.3503], ["In", 0.4979, 0.752, 0.3545], ["In", 0.7545, 0.5066, 0.3516], ["As", 0.125, 0.125, 0.3073], ["As", 0.375, 0.375, 0.3073], ["As", 0.125, 0.625, 0.3073], ["As", 0.375, 0.875, 0.3073], ["As", 0.625, 0.125, 0.3073], ["As", 0.875, 0.375, 0.3073], ["As", 0.625, 0.625, 0.3073], ["As", 0.875, 0.875, 0.3073], ["In", 0.0, 0.0, 0.2634], ["In", 0.25, 0.25, 0.2634], ["In", 0.0, 0.5, 0.2634], ["In", 0.25, 0.75, 0.2634], ["In", 0.5, 0.0, 0.2634], ["In", 0.75, 0.25, 0.2634], ["In", 0.5, 0.5, 0.2634], ["In", 0.75, 0.75, 0.2634], ["As", 0.125, 0.375, 0.2195], ["As", 0.375, 0.125, 0.2195], ["As", 0.125, 0.875, 0.2195], ["As", 0.375, 0.625, 0.2195], ["As", 0.625, 0.375, 0.2195], ["As", 0.875, 0.125, 0.2195], ["As", 0.625, 0.875, 0.2195], ["As", 0.875, 0.625, 0.2195], ["In", 0.0, 0.25, 0.1756], ["In", 0.25, 0.0, 0.1756], ["In", 0.0, 0.75, 0.1756], ["In", 0.25, 0.5, 0.1756], ["In", 0.5, 0.25, 0.1756], ["In", 0.75, 0.0, 0.1756], ["In", 0.5, 0.75, 0.1756], ["In", 0.75, 0.5, 0.1756], ["As", 0.125, 0.125, 0.1317], ["As", 0.375, 0.375, 0.1317], ["As", 0.125, 0.625, 0.1317], ["As", 0.375, 0.875, 0.1317], ["As", 0.625, 0.125, 0.1317], ["As", 0.875, 0.375, 0.1317], ["As", 0.625, 0.625, 0.1317], ["As", 0.875, 0.875, 0.1317], ["In", 0.0041, 0.9933, 0.085], ["In", 0.2488, 0.2465, 0.0896], ["In", 0.9977, 0.5026, 0.085], ["In", 0.2525, 0.749, 0.0884], ["In", 0.5111, 0.9861, 0.0878], ["In", 0.7574, 0.2421, 0.0886], ["In", 0.5095, 0.4944, 0.0896], ["In", 0.7615, 0.7423, 0.0855], ["As", 0.1191, 0.3575, 0.0438], ["As", 0.3812, 0.1231, 0.048], ["As", 0.139, 0.8701, 0.0404], ["As", 0.382, 0.6192, 0.0485], ["As", 0.6487, 0.3828, 0.0474], ["As", 0.8649, 0.1116, 0.0406], ["As", 0.6292, 0.8592, 0.0412], ["As", 0.8729, 0.6151, 0.0357], ["In", 0.9752, 0.2552, 0.9991], ["In", 0.2721, 0.0034, 0.0004], ["In", 0.0085, 0.7456, 0.9961], ["In", 0.2731, 0.4705, 0.0112], ["In", 0.5086, 0.2595, 0.0126], ["In", 0.7152, 0.012, 0.9942], ["In", 0.5197, 0.7012, 0.9989], ["In", 0.7498, 0.4677, 0.9841], ["O", 0.5923, 0.3589, 0.7281], ["O", 0.5824, 0.5546, 0.9745], ["O", 0.3317, 0.9157, 0.6766], ["O", 0.7495, 0.0046, 0.6643], ["O", 0.7141, 0.929, 0.5207], ["O", 0.7036, 0.0307, 0.8571], ["O", 0.8565, 0.0651, 0.5532], ["O", 0.9447, 0.8613, 0.7583], ["O", 0.7782, 0.6977, 0.6206], ["O", 0.0585, 0.6979, 0.9417], ["O", 0.3708, 0.2854, 0.7583], ["Ta", 0.769, 0.8508, 0.6424], ["Ta", 0.4826, 0.803, 0.8444], ["O", 0.8104, 0.7934, 0.6994], ["O", 0.6004, 0.1713, 0.4641], ["O", 0.1797, 0.693, 0.8822], ["Ta", 0.9601, 0.6725, 0.5169], ["O", 0.9822, 0.1453, 0.6209], ["O", 0.8352, 0.4231, 0.8886], ["Ta", 0.6314, 0.1112, 0.6606], ["O", 0.7162, 0.6152, 0.857], ["O", 0.7355, 0.9055, 0.5935], ["O", 0.0833, 0.6879, 0.4852], ["O", 0.2833, 0.5545, 0.7448], ["O", 0.591, 0.2736, 0.6485], ["Ta", 0.0085, 0.5207, 0.8006], ["O", 0.1702, 0.0176, 0.9513], ["O", 0.6123, 0.2443, 0.8712], ["O", 0.8138, 0.4248, 0.7195], ["Ta", 0.2625, 0.6685, 0.7816], ["O", 0.0582, 0.3575, 0.9234], ["O", 0.1653, 0.9285, 0.787], ["O", 0.766, 0.1976, 0.9231], ["Zr", 0.4239, 0.227, 0.869], ["O", 0.9481, 0.8337, 0.5315], ["O", 0.1926, 0.3121, 0.719], ["O", 0.5928, 0.7498, 0.8126], ["O", 0.4624, 0.3007, 0.9196], ["O", 0.6081, 0.5973, 0.6963], ["Zr", 0.7701, 0.9021, 0.8852], ["O", 0.949, 0.9121, 0.976], ["Ta", 0.8356, 0.5686, 0.6039], ["Ta", 0.0623, 0.1982, 0.4909], ["O", 0.5884, 0.7466, 0.4768], ["O", 0.9255, 0.8716, 0.6482], ["O", 0.3359, 0.5702, 0.817], ["O", 0.4565, 0.6678, 0.8665], ["O", 0.6988, 0.4583, 0.6292], ["O", 0.9755, 0.061, 0.8112], ["Ta", 0.007, 0.9988, 0.9386], ["O", 0.0937, 0.8885, 0.908], ["Ta", 0.0325, 0.737, 0.8884], ["O", 0.8348, 0.3092, 0.5785], ["Ta", 0.2301, 0.2055, 0.7564], ["O", 0.7314, 0.2842, 0.5075], ["O", 0.4158, 0.4466, 0.6768], ["Ta", 0.8419, 0.3972, 0.5206], ["Ta", 0.2575, 0.9122, 0.9159], ["O", 0.7313, 0.6804, 0.7582], ["O", 0.1296, 0.1176, 0.4484], ["O", 0.0722, 0.1433, 0.5459], ["O", 0.6848, 0.9562, 0.9374], ["O", 0.6331, 0.8073, 0.6633], ["O", 0.51, 0.3778, 0.49], ["O", 0.6539, 0.0646, 0.7818], ["O", 0.5129, 0.0932, 0.9069], ["O", 0.1179, 0.4476, 0.8336], ["O", 0.8759, 0.2263, 0.7614], ["Ta", 0.7552, 0.3, 0.7401], ["O", 0.175, 0.5738, 0.9794], ["O", 0.524, 0.4875, 0.8924], ["O", 0.7781, 0.4971, 0.556], ["O", 0.3681, 0.9837, 0.949], ["O", 0.2139, 0.0804, 0.7269], ["Ta", 0.6177, 0.2181, 0.9272], ["Ta", 0.6944, 0.3169, 0.6066], ["O", 0.6003, 0.104, 0.5403], ["Ta", 0.4893, 0.459, 0.9438], ["O", 0.7958, 0.5825, 0.9428], ["O", 0.7611, 0.1822, 0.6272], ["O", 0.9302, 0.3876, 0.8069], ["O", 0.2698, 0.7736, 0.7413], ["O", 0.5062, 0.1874, 0.8162], ["O", 0.4219, 0.3696, 0.838], ["O", 0.405, 0.8728, 0.8916], ["O", 0.4628, 0.9509, 0.4765], ["O", 0.2684, 0.7799, 0.9431], ["O", 0.2009, 0.2724, 0.4948], ["O", 0.8102, 0.4183, 0.4653], ["O", 0.9572, 0.5076, 0.5054], ["O", 0.5495, 0.0683, 0.7035], ["O", 0.1026, 0.2312, 0.7857], ["Ta", 0.5217, 0.9358, 0.9246], ["Ta", 0.8659, 0.9483, 0.5119], ["Ta", 0.8305, 0.5768, 0.892], ["O", 0.8201, 0.205, 0.8371], ["O", 0.4191, 0.2229, 0.5262], ["Ta", 0.3082, 0.9722, 0.8122], ["O", 0.5521, 0.4953, 0.8], ["O", 0.2924, 0.121, 0.8036], ["O", 0.578, 0.0433, 0.6153], ["O", 0.0211, 0.4977, 0.7481], ["O", 0.4659, 0.9577, 0.8201], ["O", 0.3777, 0.5751, 0.9459], ["Ta", 0.4767, 0.8205, 0.5004], ["Zr", 0.9066, 0.29, 0.9107], ["O", 0.6277, 0.3608, 0.9535], ["O", 0.2521, 0.9757, 0.8634], ["O", 0.5988, 0.8544, 0.8826], ["O", 0.9821, 0.5893, 0.876], ["Ta", 0.6193, 0.972, 0.5654], ["O", 0.9607, 0.2943, 0.5279], ["Zr", 0.5091, 0.3315, 0.7842], ["O", 0.1191, 0.6494, 0.7952], ["O", 0.5984, 0.1416, 0.9778], ["Ta", 0.2545, 0.9183, 0.718], ["O", 0.0175, 0.8253, 0.8416], ["O", 0.6757, 0.2884, 0.7888], ["O", 0.9841, 0.1513, 0.9493], ["O", 0.8667, 0.755, 0.8974], ["O", 0.8545, 0.9026, 0.4595], ["Zr", 0.9818, 0.4438, 0.6936], ["O", 0.3167, 0.4574, 0.5333], ["O", 0.6, 0.3134, 0.5658], ["O", 0.9025, 0.9909, 0.8993], ["Ta", 0.6737, 0.1533, 0.8282], ["Ta", 0.5709, 0.2427, 0.5147], ["O", 0.2607, 0.2622, 0.8772], ["O", 0.7951, 0.836, 0.8281], ["Ta", 0.9421, 0.1781, 0.5711], ["Ta", 0.9572, 0.231, 0.8104], ["Ta", 0.3421, 0.3459, 0.5038], ["O", 0.9462, 0.0365, 0.7053], ["O", 0.7402, 0.1969, 0.6995], ["O", 0.8315, 0.6859, 0.4917], ["O", 0.8737, 0.3541, 0.9672], ["O", 0.3343, 0.3778, 0.4481], ["O", 0.9444, 0.6282, 0.5711], ["O", 0.5782, 0.8372, 0.7386], ["Zr", 0.265, 0.4497, 0.7028], ["O", 0.2237, 0.4882, 0.9029], ["O", 0.915, 0.5139, 0.6444], ["Ta", 0.0171, 0.9205, 0.8006], ["O", 0.9597, 0.2883, 0.6828], ["O", 0.3703, 0.9638, 0.7563], ["O", 0.9587, 0.0644, 0.4877], ["Ta", 0.148, 0.3675, 0.8796], ["O", 0.5132, 0.8287, 0.9615], ["Ta", 0.4641, 0.5239, 0.8418], ["Ta", 0.6637, 0.7342, 0.7123], ["Ta", 0.957, 0.8878, 0.7022], ["O", 0.8871, 0.6173, 0.8079], ["O", 0.5114, 0.8689, 0.5526], ["Zr", 0.572, 0.4422, 0.6798], ["Zr", 0.8901, 0.1517, 0.6687], ["Ta", 0.7498, 0.7014, 0.8115], ["O", 0.1315, 0.489, 0.676], ["O", 0.3397, 0.7925, 0.8143], ["O", 0.9932, 0.2932, 0.457], ["O", 0.4055, 0.3829, 0.9863], ["O", 0.0178, 0.2613, 0.8623], ["O", 0.343, 0.7545, 0.4923], ["Ta", 0.229, 0.623, 0.9324], ["O", 0.1053, 0.8715, 0.7005], ["Zr", 0.536, 0.9858, 0.7549]]}, "definitions": "The barrier for holes is the channel's valence edge less the insulator's, and that for electrons is the insulator's conduction edge less the channel's. By our own rule, the glass's valence edge passes over one filled level for every 20 anions, which in oxides usually puts it 0.2 to 0.7 eV under the highest, and with nitrogen can put it further. Its conduction edge passes over up to as many empty levels that are spread over fewer than ten atoms.", "run_times": ["r²SCAN and HSE06 on the channel's crystal in our DFT code (8 atoms): 52 s on 16 vCPUs (AMD EPYC).", "melt, quench and vibrations of the glass with PET-MAD, 6 runs (102 atoms): 1,715 to 2,335 s each on 4 vCPUs (AMD EPYC).", "r²SCAN relaxation of the glass in our DFT code, 6 runs (102 atoms): 155 to 706 s each on 16 vCPUs (AMD EPYC, Intel Xeon).", "levels of the glass in our DFT code, once with HSE06 and twice with dielectric-dependent PBE0, 6 runs (102 atoms): 249 to 494 s each on 16 vCPUs (AMD EPYC, Intel Xeon).", "melt and quench of the insulator on the channel with PET-MAD, 10 runs (253 atoms): 790 to 1,786 s each on 16 vCPUs (AMD EPYC, Intel Xeon).", "r²SCAN relaxation of the stack in our DFT code, 10 runs (253 atoms): 319 to 765 s each on 16 vCPUs (AMD EPYC, Intel Xeon)."]}